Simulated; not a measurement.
{"series": "Ions by the loss of Cl from SnCl2(OH)ₙ, in the gas", "what_changes": "the number of OH ligands, n", "about": "These values are gathered from the members' own records, and the series may have further members that aren't given here. A pair of members is compared in the methods that have both. The methods disagree on it if two put it in opposite orders, each by more than any stated margin, and it's otherwise too close to tell if one is within that margin. Signs are counted likewise. A percentage is null where the mean size is within the margin. Agreement between methods doesn't show that they're right.", "quantities": [{"quantity": "the threshold at 0 K of dissociative attachment, with the electron on what is lost, in eV", "methods_and_checks": ["A threshold is the least energy that an electron has to bring for the parts at rest, with no barrier or resonance calculated, and a negative one means that the step gives out energy. Single points in PySCF, in a triple-zeta basis with diffuse functions (quadruple zeta for CCSD(T)), on ωB97X-D3(BJ) structures, with a shared spin–orbit shift and, unless the value is vertical, zero-point energy. A member may never have been made. Each ion has the lowest form that any start reached. Other isomers weren't searched for, and may lie lower. Thresholds of attachment aren't checked against measurements."], "members": [{"member": "e⁻ + SnCl2 → SnCl + Cl⁻", "ωB97M-V": 0.33, "PBE0-D3(BJ)": 0.4, "r²SCAN-D4": 0.4, "B2GP-PLYP-D3(BJ)": 0.4, "CCSD(T)": 0.37}, {"member": "e⁻ + SnCl2(OH) → SnCl(OH) + Cl⁻", "ωB97M-V": -1.82, "PBE0-D3(BJ)": -1.67, "r²SCAN-D4": -1.61, "B2GP-PLYP-D3(BJ)": -1.84, "CCSD(T)": -1.83}, {"member": "e⁻ + SnCl2(OH)2 → SnCl(OH)2 + Cl⁻", "ωB97M-V": 0.08, "PBE0-D3(BJ)": 0.07, "r²SCAN-D4": -0.01, "B2GP-PLYP-D3(BJ)": 0.09, "CCSD(T)": 0.19}], "agreement": {"margin": 0.05, "all methods": {"on_each_member's_sign": {"agree": 2, "disagree": 0, "too_close_to_tell": 1}, "on_each_pair's_order": {"agree": 3, "disagree": 0}}, "PBE0-D3(BJ) against ωB97M-V": {"on_each_member's_sign": {"agree": 3, "disagree": 0}, "on_each_pair's_order": {"agree": 3, "disagree": 0}, "mean_difference": 0.07, "mean_absolute_difference_as_percent_of_the_mean_size": 10.3, "mean_absolute_difference_in_changes_between_members_as_percent_of_their_mean_size": 7.4}, "r²SCAN-D4 against ωB97M-V": {"on_each_member's_sign": {"agree": 2, "disagree": 0, "too_close_to_tell": 1}, "on_each_pair's_order": {"agree": 3, "disagree": 0}, "mean_difference": 0.0633, "mean_absolute_difference_as_percent_of_the_mean_size": 16.6, "mean_absolute_difference_in_changes_between_members_as_percent_of_their_mean_size": 14.0}, "B2GP-PLYP-D3(BJ) against ωB97M-V": {"on_each_member's_sign": {"agree": 3, "disagree": 0}, "on_each_pair's_order": {"agree": 3, "disagree": 0}, "mean_difference": 0.02, "mean_absolute_difference_as_percent_of_the_mean_size": 4.5, "mean_absolute_difference_in_changes_between_members_as_percent_of_their_mean_size": 4.2}, "CCSD(T) against ωB97M-V": {"on_each_member's_sign": {"agree": 3, "disagree": 0}, "on_each_pair's_order": {"agree": 3, "disagree": 0}, "mean_difference": 0.0467, "mean_absolute_difference_as_percent_of_the_mean_size": 7.2, "mean_absolute_difference_in_changes_between_members_as_percent_of_their_mean_size": 5.6}}}, {"quantity": "the threshold at 0 K of dissociative ionisation, in eV", "methods_and_checks": ["A threshold is the least energy that an electron has to bring for the parts at rest, with no barrier or resonance calculated, and a negative one means that the step gives out energy. Single points in PySCF, in a triple-zeta basis with diffuse functions (quadruple zeta for CCSD(T)), on ωB97X-D3(BJ) structures, with a shared spin–orbit shift and, unless the value is vertical, zero-point energy. A member may never have been made. Each ion has the lowest form that any start reached. Other isomers weren't searched for, and may lie lower. The check that follows covers only the members that are marked as within it. On 16 measured thresholds of dissociative ionisation (of halomethanes, three hydrides and three carbonyls), ωB97M-V is off by a mean of 0.25 eV (2.1%), which passes the limit of 3% that was set beforehand, as do its trends."], "members": [{"member": "e⁻ + SnCl2 → SnCl⁺ + Cl + 2 e⁻", "ωB97M-V": 11.07, "PBE0-D3(BJ)": 11.11, "r²SCAN-D4": 11.21, "B2GP-PLYP-D3(BJ)": 11.03, "CCSD(T)": 11.06}, {"member": "e⁻ + SnCl2(OH) → SnCl(OH)⁺ + Cl + 2 e⁻", "ωB97M-V": 11.54, "PBE0-D3(BJ)": 11.51, "r²SCAN-D4": 11.57, "B2GP-PLYP-D3(BJ)": 11.47, "CCSD(T)": 11.54}, {"member": "e⁻ + SnCl2(OH)2 → SnCl(OH)2⁺ + Cl + 2 e⁻", "ωB97M-V": 11.95, "PBE0-D3(BJ)": 11.89, "r²SCAN-D4": 11.95, "B2GP-PLYP-D3(BJ)": 11.88, "CCSD(T)": 11.96}], "agreement": {"margin": 0.05, "all methods": {"on_each_member's_sign": {"agree": 3, "disagree": 0}, "on_each_pair's_order": {"agree": 3, "disagree": 0}}, "PBE0-D3(BJ) against ωB97M-V": {"on_each_member's_sign": {"agree": 3, "disagree": 0}, "on_each_pair's_order": {"agree": 3, "disagree": 0}, "mean_difference": -0.0167, "mean_absolute_difference_as_percent_of_the_mean_size": 0.4, "mean_absolute_difference_in_changes_between_members_as_percent_of_their_mean_size": 11.4}, "r²SCAN-D4 against ωB97M-V": {"on_each_member's_sign": {"agree": 3, "disagree": 0}, "on_each_pair's_order": {"agree": 3, "disagree": 0}, "mean_difference": 0.0567, "mean_absolute_difference_as_percent_of_the_mean_size": 0.5, "mean_absolute_difference_in_changes_between_members_as_percent_of_their_mean_size": 15.9}, "B2GP-PLYP-D3(BJ) against ωB97M-V": {"on_each_member's_sign": {"agree": 3, "disagree": 0}, "on_each_pair's_order": {"agree": 3, "disagree": 0}, "mean_difference": -0.06, "mean_absolute_difference_as_percent_of_the_mean_size": 0.5, "mean_absolute_difference_in_changes_between_members_as_percent_of_their_mean_size": 3.4}, "CCSD(T) against ωB97M-V": {"on_each_member's_sign": {"agree": 3, "disagree": 0}, "on_each_pair's_order": {"agree": 3, "disagree": 0}, "mean_difference": 0.0, "mean_absolute_difference_as_percent_of_the_mean_size": 0.1, "mean_absolute_difference_in_changes_between_members_as_percent_of_their_mean_size": 2.3}}}, {"quantity": "the threshold at 0 K of dissociative attachment, with the electron on what remains, in eV", "methods_and_checks": ["A threshold is the least energy that an electron has to bring for the parts at rest, with no barrier or resonance calculated, and a negative one means that the step gives out energy. Single points in PySCF, in a triple-zeta basis with diffuse functions (quadruple zeta for CCSD(T)), on ωB97X-D3(BJ) structures, with a shared spin–orbit shift and, unless the value is vertical, zero-point energy. A member may never have been made. Each ion has the lowest form that any start reached. Other isomers weren't searched for, and may lie lower. Thresholds of attachment aren't checked against measurements."], "members": [{"member": "e⁻ + SnCl2 → SnCl⁻ + Cl", "ωB97M-V": 2.61, "PBE0-D3(BJ)": 2.54, "r²SCAN-D4": 2.52, "B2GP-PLYP-D3(BJ)": 2.6, "CCSD(T)": 2.53}, {"member": "e⁻ + SnCl2(OH) → SnCl(OH)⁻ + Cl", "ωB97M-V": 0.71, "PBE0-D3(BJ)": 0.76, "r²SCAN-D4": 0.83, "B2GP-PLYP-D3(BJ)": 0.65, "CCSD(T)": 0.65}, {"member": "e⁻ + SnCl2(OH)2 → SnCl(OH)2⁻ + Cl", "ωB97M-V": 0.21, "PBE0-D3(BJ)": 0.27, "r²SCAN-D4": 0.28, "B2GP-PLYP-D3(BJ)": 0.13, "CCSD(T)": 0.21}], "agreement": {"margin": 0.05, "all methods": {"on_each_member's_sign": {"agree": 3, "disagree": 0}, "on_each_pair's_order": {"agree": 3, "disagree": 0}}, "PBE0-D3(BJ) against ωB97M-V": {"on_each_member's_sign": {"agree": 3, "disagree": 0}, "on_each_pair's_order": {"agree": 3, "disagree": 0}, "mean_difference": 0.0133, "mean_absolute_difference_as_percent_of_the_mean_size": 5.1, "mean_absolute_difference_in_changes_between_members_as_percent_of_their_mean_size": 5.4}, "r²SCAN-D4 against ωB97M-V": {"on_each_member's_sign": {"agree": 3, "disagree": 0}, "on_each_pair's_order": {"agree": 3, "disagree": 0}, "mean_difference": 0.0333, "mean_absolute_difference_as_percent_of_the_mean_size": 7.9, "mean_absolute_difference_in_changes_between_members_as_percent_of_their_mean_size": 8.7}, "B2GP-PLYP-D3(BJ) against ωB97M-V": {"on_each_member's_sign": {"agree": 3, "disagree": 0}, "on_each_pair's_order": {"agree": 3, "disagree": 0}, "mean_difference": -0.05, "mean_absolute_difference_as_percent_of_the_mean_size": 4.2, "mean_absolute_difference_in_changes_between_members_as_percent_of_their_mean_size": 2.9}, "CCSD(T) against ωB97M-V": {"on_each_member's_sign": {"agree": 3, "disagree": 0}, "on_each_pair's_order": {"agree": 3, "disagree": 0}, "mean_difference": -0.0467, "mean_absolute_difference_as_percent_of_the_mean_size": 4.0, "mean_absolute_difference_in_changes_between_members_as_percent_of_their_mean_size": 3.3}}}]}